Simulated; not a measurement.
{"formula": "Ca2PtAu3Sn4", "space_group": "P-4m2", "property": "optical response and colour of a metal", "method": {"name": "r²SCAN", "program": "dft", "known_error": "In our tests on 21 metals, its reflectance near 633 nm missed the measured one by 4 percentage points in the median, but by 19 to 28 in copper, TiN and AuAl₂, and in an earlier test by 38 in VN."}, "notes": ["The spectrum is that of independent particles, without local fields or spin–orbit coupling. The free electrons' damping isn't calculated, but taken as 0.1 eV. The transitions between bands are smeared by 0.1 eV, and their lifetimes, which would smooth peaks and dips, are left out.", "A reflectance is a flat surface's at normal incidence, and the colour is that of its mirror reflection in daylight. They and ε are means over polarisations. The film is free-standing and has that mean ε, and the sunlight is AM1.5G. The sphere is far smaller than the wavelength, and a value for a range is a mean over photon energy. The dip is the lowest clear local minimum from 390 to 750 nm, and its place is only rough.", "r²SCAN puts the filled d bands of Au too high, so any transitions from them begin too low, in a true metal by some tenths of an eV.", "The lowest plasmon is taken as the first energy at which ε₁ rises through zero with an ε₂ under 2, or under 5 if that zero is sharp. The strongest peak of energy loss can lie far higher. Over 8 eV ε₁ often grazes zero, so the plasmon can be many eV wide, and another zero could have counted. Its energy hasn't been tested against measurement."], "structure": {"cell": {"a": 4.577, "c": 11.375}, "sites": [["Ca", "2g", 0, 0.5, 0.2283], ["Pt", "1a", 0, 0, 0], ["Au", "1b", 0.5, 0.5, 0], ["Au", "2g", 0, 0.5, 0.6433], ["Sn", "1c", 0.5, 0.5, 0.5], ["Sn", "1d", 0, 0, 0.5], ["Sn", "2g", 0, 0.5, 0.8749]], "relaxed_in": "r²SCAN", "starting_structure": "a calculated one from the Alexandria database"}, "values": {"unscreened_plasma_energy_of_free_electrons_eV": 5.37, "least_unscreened_plasma_energy_over_polarisations_eV": 4.65, "polarisation_of_plasmon_and_onset": "across c", "lowest_plasmon_eV": 12.18, "interband_onset_eV": null, "reflectance_percent": {"450 nm": 46, "550 nm": 50, "633 nm": 54, "650 nm": 56}, "permittivity_at_633_nm": {"ε1": -4.5, "ε2": 12}, "dip_in_reflectance": {"wavelength_nm": 450, "reflectance_percent": 46}, "interband_ε2": {"0.5 eV": 63, "0.75 eV": 35, "1 eV": 25, "1.25 eV": 22, "1.5 eV": 12, "2 eV": 12, "3 eV": 12, "5 eV": 6.2}, "plasmonic_quality_−ε1/ε2_at_633_nm": 0.37, "colour_CIELAB": {"L*": 76, "a*": 3, "b*": 4, "C*": 5}, "sunlight_absorbed_by_an_opaque_piece_percent": 36, "daylight_through_a_10_nm_film_percent": 37, "width_of_hyperbolic_range_eV": 0.0, "absorption_of_a_small_sphere_in_water_um2_per_um3": {"400 to 700 nm": 22, "700 to 1350 nm": 6.0}, "mean_interband_ε2_from_800_to_2500_nm": 29}, "ground_state": {"method": "r²SCAN", "program": "dft", "energy_above_hull_meV_per_atom": 86, "magnetic_order": "none"}, "notes_on_the_results": {"notes": ["The free electrons' plasma energy is 5.37 eV (5.7 across c and 4.7 along c). The plasmon is given for light polarised across c, where the crystal conducts best. With the transitions between bands, the lowest plasmon lies at 12.18 eV, where that polarisation's ε₁ rises through zero and ε₂, with the free electrons' part, is 1.0.", "For light polarised across c, the ε₂ of the transitions between bands is already over 1 at 0.3 eV, the lowest energy that is looked at, so no onset is given. A clear window, in which it stays under 1 just above the plasmon, is looked for only where the plasmon lies under 5 eV.", "At 633 nm, depending on the polarisation, it reflects 56% across c and 51% along c, a contrast of 5 points.", "The absorption of a small sphere of it in water has no strong, clear peak between 0.5 and 5 eV, but rises to 82 μm² per μm³ by 5 eV. The sphere's plasmon needs ε₁ near −3.5 and a small ε₂.", "From 2.17 eV to 3.07 eV, ε₁ is negative for one polarisation and positive for another. But to count as hyperbolic it has to be larger in size than ε₂ in both, and no such range is 0.05 eV wide. Within that stretch it comes nearest at 2.40 eV, where ε is −4.3 + 11i across c and 3.6 + 9.6i along c."]}, "run_times": {"this_property": ["r²SCAN single point with independent-particle optics (10 atoms, 256 k-points, 128-point k-mesh for the optics, 160 bands, k·p interpolation between the k-points): 2.0 min on 4 vCPUs (Intel Xeon)."]}}